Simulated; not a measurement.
{"fragment": "CH2CCH", "formula": "C3H3", "face": "Mo(110)", "about": "Part of a network of reactions for the thermal atomic layer deposition of Mo on itself. The slab was cut from the crystal at rev-vdW-DF2's lattice (a = 3.149 Å), and is 6.7 Å thick, with its lowest 50% of atoms held. In rev-vdW-DF2's tests of this slab with Cl, CO and an adatom, a finer k-mesh than the energies' moved an energy of adsorption by up to 0.03 eV (1.5%), a wider cell (where the site was the same) by 0.02 eV (0.8%), and more held layers by 0.02 eV (0.9%), where the percentages are of those energies' mean size. ", "method": "Plane-wave PAW DFT. rev-vdW-DF2 made the structures and vibrations, from starts that learned potentials proposed, and r²SCAN+rVV10, optB88-vdW and RPBE are single points on those structures. optB88-vdW is close kin to rev-vdW-DF2, so their agreement shows little, and RPBE has no dispersion, so it binds large fragments too weakly. A star marks what is adsorbed. Each fragment is alone in its cell on a clean face, where a film that grows is crowded and rough. Energies are electronic, with no zero-point energy unless they say so. The slab is Mo64, with its lowest 32 atoms held, in a cell of 1.12 nm² by 22.5 Å, with a dipole correction. Its k-mesh is 2×2 shifted for structures and 3×3 for energies, which are extrapolated from a Gaussian smearing of 0.2 eV. Each energy had a search for lower electronic states. rev-vdW-DF2's also tested for a magnet, and the other methods have spin only where it found one. Free molecules and solids were relaxed in rev-vdW-DF2 too, in cells and meshes of their own, and each method has one cutoff for them and the slab. Atoms count as bonded within 1.22 times the sum of their covalent radii plus 0.1 Å, and hollows of different stacking aren't told apart. Wavenumbers are with the slab held still, so by the reduced mass the stretch of a bond to one of its atoms is too low, by up to about half where that atom is much the lighter.", "search": "The learned potential PET-MAD relaxed 48 starts, which were made by docking it at random sites. It then tried 32 changes to the lowest. Another learned potential relaxed 96 more starts. DFT relaxed 5 of the proposed structures.", "known_errors": ["Against 9 binding energies of H, O and small molecules on Ru, Rh and Ir, derived from measurements, the mean absolute error was 0.33 eV (29% of the mean size) in rev-vdW-DF2, 0.49 (43%) in r²SCAN+rVV10, 0.33 (29%) in optB88-vdW and 0.29 (25%) in RPBE. In rev-vdW-DF2, all of them were too strong. RPBE's error is mostly that of NH₃ and two alkanes, which it binds too weakly or not at all. In rev-vdW-DF2, 7 differences between them of over 0.2 eV (0.61 on average) were 25% off, and 100% had the right sign. So rev-vdW-DF2 missed our pass mark (0.2 eV and 25%, with differences under 50% off and 85% right in sign). Trends between faces are barely tested. No measured case had a halogen, a precursor or a large ligand, or was on Mo or a compound.", "A random 75 early fragments were searched again, about three times as hard and from another seed. In rev-vdW-DF2 that found a state over 0.1 eV lower (3% of a mean formation energy) in 6 of them, by at most 0.8 eV. The larger ones among them had had about 50 to 65 starts on PET-MAD, where later ones have 112."], "first_starts_that_became_something_else_on_PET-MAD": {"CH2CHC*": 1}, "formation_energy_eV": {"reaction": "3 CH4(g) → CH2CCH* + 4.5 H2(g)", "rev-vdW-DF2": 1.63, "r²SCAN+rVV10": 1.86, "optB88-vdW": 1.71, "RPBE": 2.67, "range": "1.04 eV, 53% of their mean size (0.23 eV without RPBE)", "signs": "agree"}, "in_rev-vdW-DF2": {"bonded": "C to 3 Mo (×2); C to 1 Mo", "bonds_to_the_slab_Å": {"C1–Mo(s)": [2.17, 2.32, 2.32], "C3–Mo(s)": [2.13, 2.29, 2.29], "C4–Mo(s)": [2.27]}, "own_bonds_Å": {"C1–H2": 1.1, "C1–C3": 1.42, "C3–C4": 1.44, "C4–H5": 1.09, "C4–H6": 1.09}, "bader_charge_e": -1.24, "bader_charges_e": {"C1": -0.59, "H2": 0.07, "C3": -0.59, "C4": -0.19, "H5": 0.03, "H6": 0.03}, "work_function_eV": {"clean": 4.84, "with_it": 4.59}, "d_band_centre_of_the_bonded_atoms_when_clean_eV": -0.21, "largest_move_of_a_slab_atom_Å": 0.11, "wavenumbers_cm-1": "153 244 256 319 364 425 537 591 767 801 878 980 1026 1340 1389 2938 2987 3060", "poses_and_their_eV_above_it_on_the_structures_mesh": [["C to 3 Mo (×2); C to 1 Mo", 0.0], ["C to 3 Mo (×2); C to 2 Mo", 0.27], ["C to 3 Mo (×2); C to 1 Mo", 0.29], ["C to 3 Mo (×2); C to 2 Mo", 0.47]], "structure_Å": "C1 0.00 0.00 1.58; H2 -0.39 0.27 2.58; C3 1.16 -0.82 1.53; C4 2.14 -1.51 2.32; H5 1.84 -2.42 2.85; H6 2.90 -0.91 2.84; Mo(s) 1.49 0.90 0.05; Mo(s) -0.35 -1.70 0.05; Mo(s) -1.27 0.90 0.07; Mo(s) 2.44 -1.73 0.08"}, "run_times": ["a search for a fragment's poses with the learned potential PET-MAD (70 atoms): 147 s on 16 vCPUs (Intel Xeon).", "relaxations with a learned potential, and not DFT (70 atoms): 10 s on one shared H100.", "rev-vdW-DF2 relaxation of a slab, 6 runs (64 to 70 atoms): 29 to 106 s each on 16 vCPUs (AMD EPYC).", "rev-vdW-DF2 single point on a slab, with a search for lower electronic states, 3 runs (64 to 70 atoms): 19 to 242 s each on 16 vCPUs (AMD EPYC).", "r²SCAN+rVV10 single point on a slab, with a search for lower electronic states, 2 runs (64 to 70 atoms): 123 to 166 s each on 16 vCPUs (AMD EPYC).", "optB88-vdW single point on a slab, with a search for lower electronic states, 2 runs (64 to 70 atoms): 37 to 57 s each on 16 vCPUs (AMD EPYC).", "RPBE single point on a slab, with a search for lower electronic states, 2 runs (64 to 70 atoms): 32 to 36 s each on 16 vCPUs (AMD EPYC).", "rev-vdW-DF2 force constants of an adsorbate by finite differences in the DFT code (70 atoms): 427 s on 16 vCPUs (AMD EPYC)."]}